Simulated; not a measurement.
{"what": "Decomposition of IrF3 in the gas", "formula": "IrF3", "about": "The first step by which one uncharged molecule falls into two, in the gas, which competes with atomic layer deposition. Routes of several steps, chains of radicals, reactions between molecules and those on surfaces weren't searched, and any of them can be far faster. The molecule is a precursor, a co-reactant or a possible by-product of a cycle that deposits a conductor, and may never have been made. Formulas show which atoms are joined, and no multiple bonds.", "method": {"program": "The DFT code, in Gaussian basis sets, with all electrons and scalar relativity (X2C), but for the values that are marked as in plane waves.", "search": "The learned potential OrbMol-v2 searched each species' shapes, conformers and spins. It also ranked the breaking of every bond outside a ring, and the usual eliminations, in which an atom or group moves through a ring of up to six to another that then leaves. It sought the saddles of up to six with low products. DFT followed the loss of each ligand from a metal, and what the potential found likeliest of the rest. Retro-ene steps, those that break two bonds of a ring, and most within one alkyl group weren't searched.", "structures": "The lowest few forms of each low spin, and the saddles, were relaxed in PBE0-D3(BJ), which also gave the harmonic vibrations. That used x2c-TZVPPall on C and H, and the energies' basis on other atoms.", "energies": "Single points on those structures, each with a search for lower electronic states, in x2c-TZVPPall (quadruple zeta from K on) with added diffuse functions, and with no counterpoise correction. Open shells are unrestricted, and so is a singlet where that lowers it. Each species has the spin that is lowest in ωB97M-V, which is the main method, and a saddle has the molecule's. ωB97M(2) is a double hybrid, which can fail badly for a partly filled d shell.", "CCSD(T)": "On restricted Hartree–Fock orbitals, in x2c-TZVPPall, plus MP2's change on going to x2c-QZVPPall with added diffuse functions. Hf to Hg instead have cc-pwCVTZ-PP and cc-pwCVQZ-PP, with core potentials. The valence is correlated, with any shells just under it. It isn't extrapolated to a complete basis.", "plane_waves": "Four functionals that are used on metals' surfaces are shown for comparison, and enter no rate. They are PAW single points on the same structures and spins, with 10 Å or more between periodic images, and cutoffs centred on 510 or 570 eV. RPBE has no dispersion, and optB88-vdW is close kin to rev-vdW-DF2, so their agreement shows little.", "thermal_terms": "An ideal gas of rigid rotors with unscaled harmonic vibrations, in one conformer. The entropy of modes under about 100 cm⁻¹ is damped by Grimme's formula. All the methods share these terms, and the spin–orbit shift.", "charges_and_bond_orders": "Intrinsic charges come from the DFT code's own form of intrinsic atomic orbitals, and bond orders are Wiberg–Mayer indices in similar orbitals.", "rates": "A channel with a saddle has transition-state theory's rate, with no tunnelling. One without is a rough ceiling, as no path was calculated: the equilibrium constant, times the rate at which its products would rejoin at every collision of hard spheres 5 Å across. That ceiling and kT/h cap every channel. A barrier to rejoining, a change of spin or the need to line up can make the real rate lower by powers of ten. Each is then slowed to 100 Pa of N2 by Lindemann and Hinshelwood's formula, with strong collisions and harmonic states. They're forward rates alone, and an error of 10 kJ/mol changes one 8-fold at 300 °C. The shared entropies' error can be tenfold too, and isn't in the spread."}, "check_against_measurements": "On 30 measured transition metals' bond enthalpies (nearly all to F, Cl or methyl, and none of them to Zr or Hf), ωB97M-V is off by a mean of 18 kJ/mol (4.8%), and passes the marks that were set beforehand. Those had too few cases like this molecule's fastest channel to check it. Against 5 measured rates of silanes' and aluminium alkyls' eliminations at high pressure, the rates were off by a mean factor of 18.1 in ωB97M-V, 19.8 in PBE0-D3(BJ) and 86.0 in r²SCAN-D4. As free-energy barriers, in ωB97M-V, 8 differences between them of over 0.2 eV (0.68 on average) were 29% off, and 100% had the right sign. So ωB97M-V missed our pass mark (tenfold, with differences under 50% off and 85% right in sign). No transition metal's rate was checked, nor the slowing at low pressure.", "searched": {"starts_of_the_molecule": 66, "channels_ranked_by_the_learned_potential": 2, "saddles_sought": 0, "saddles_that_it_found": 0}, "doubts": ["Some of these results are doubtful; see the notes after them."], "channels": [{"reaction": "IrF3 → IrF2 + F", "how": "a ligand leaves the metal", "products_less_the_molecule": {"enthalpy_at_298_K_kJ_per_mol": {"ωB97M-V": 293.1, "PBE0-D3(BJ)": 301.8, "r²SCAN-D4": 325.5, "ωB97M(2)": 302.2, "CCSD(T)": 292.0}, "agreement": "They agree on its sign, and span 34 kJ/mol, or 11% of ωB97M-V's.", "the_same_in_plane_waves": {"rev-vdW-DF2": 362.4, "r²SCAN+rVV10": 328.4, "optB88-vdW": 354.3, "RPBE": 320.8}, "spin–orbit_shift_within_those_kJ_per_mol (self-consistent two-component PBE0's)": -8.3, "PBE0-D3(BJ)_entropy_at_298_K_and_1_bar_J_per_mol_K": 110}, "ceiling_on_the_forward_rate_at_300_°C": {"log10_per_s_in_100_Pa_of_N2": {"ωB97M-V": -13.8, "PBE0-D3(BJ)": -14.6, "r²SCAN-D4": -16.6, "ωB97M(2)": -14.6, "CCSD(T)": -13.8}, "in_ωB97M-V": {"at_high_pressure": {"log10_per_s": -11.0, "Arrhenius_energy_kJ_per_mol": 293, "log10_of_the_prefactor_per_s": 15.7}, "log10_of_the_share_of_10_Pa_of_this_reactant_that_this_step_alone_would_split_at_equilibrium": -8.4}}}], "these_channels_together": {"conditions": "10 Pa of the vapour in 100 Pa of N2. In ωB97M-V at 300 °C the fastest is IrF3 → IrF2 + F, which has only a ceiling. It's for single molecules, with no oligomer counted.", "fastest_of_them_at_300_°C": "the same in every method", "log10_of_the_ceiling_on_the_forward_rate_per_s": {"100 °C": {"ωB97M-V": -27.5, "PBE0-D3(BJ)": -28.7, "r²SCAN-D4": -31.9, "ωB97M(2)": -28.7, "CCSD(T)": -27.4}, "200 °C": {"ωB97M-V": -19.2, "PBE0-D3(BJ)": -20.1, "r²SCAN-D4": -22.6, "ωB97M(2)": -20.1, "CCSD(T)": -19.1}, "300 °C": {"ωB97M-V": -13.8, "PBE0-D3(BJ)": -14.6, "r²SCAN-D4": -16.6, "ωB97M(2)": -14.6, "CCSD(T)": -13.8}, "400 °C": {"ωB97M-V": -10.1, "PBE0-D3(BJ)": -10.7, "r²SCAN-D4": -12.4, "ωB97M(2)": -10.8, "CCSD(T)": -10.1}}, "spread_across_methods_in_powers_of_ten": {"100 °C": 4.5, "200 °C": 3.5, "300 °C": 2.8, "400 °C": 2.4}, "°C_at_which_the_ceiling_on_the_forward_rate_reaches_0.01_per_s": {"ωB97M-V": "over 800", "PBE0-D3(BJ)": "over 800", "r²SCAN-D4": "over 800", "ωB97M(2)": "over 800", "CCSD(T)": "over 800"}, "°C_at_which_IrF3 → IrF2 + F_alone_would_split_1%_of_10_Pa_of_its_reactant_at_equilibrium": {"ωB97M-V": "over 800", "PBE0-D3(BJ)": "over 800", "r²SCAN-D4": "over 800", "ωB97M(2)": "over 800", "CCSD(T)": "over 800"}}, "species": [{"species": "IrF3", "spin_in_ωB97M-V": "triplet", "spins_relaxed_in_DFT": ["singlet", "triplet", "quintet"], "other_low_spins'_electronic_energies_over_it_kJ_per_mol": {"broken-symmetry singlet": {"ωB97M-V": 34.5, "PBE0-D3(BJ)": 34.4, "r²SCAN-D4": 33.3, "ωB97M(2)": 34.2}}, "in_PBE0-D3(BJ)": {"ligands": [{"ligand": "F", "count": 2, "distances_Å": {"Ir–F": [1.83]}, "summed_bond_order": 0.75, "intrinsic_charge_e": -0.48}, {"ligand": "F", "count": 1, "distances_Å": {"Ir–F": [1.843]}, "summed_bond_order": 0.82, "intrinsic_charge_e": -0.44}], "centre's_charge_e": {"intrinsic": 1.41, "Bader": 1.62}, "dipole_moment_D": 2.08, "highest_filled_level_eV": -8.54, "orbital_gap_eV": 3.99, "zero_point_energy_kJ_per_mol": 15.6, "entropy_at_298_K_J_per_mol_K": 323, "atoms_Å": "Ir 0.000 0.000 0.000; F -0.148 1.279 1.300; F -1.236 0.699 -1.175; F 0.476 -1.465 -0.989"}}, {"species": "IrF2", "spin_in_ωB97M-V": "quartet", "spins_relaxed_in_DFT": ["doublet", "quartet"], "other_low_spins'_electronic_energies_over_it_kJ_per_mol": {"broken-symmetry doublet": {"ωB97M-V": 38.2, "PBE0-D3(BJ)": 32.8, "r²SCAN-D4": 36.2, "ωB97M(2)": 38.2}}, "in_PBE0-D3(BJ)": {"ligands": [{"ligand": "F", "count": 2, "distances_Å": {"Ir–F": [1.836]}, "summed_bond_order": 0.74, "intrinsic_charge_e": -0.52}], "centre's_charge_e": {"intrinsic": 1.03, "Bader": 1.2}, "atoms_Å": "Ir 0.000 0.000 0.000; F 0.193 1.652 0.777; F -0.192 -1.652 -0.778"}}, {"species": "F", "spin_in_ωB97M-V": "doublet"}], "relaxed_again_in_plane_waves": {"method": "From the same search, relaxed in rev-vdW-DF2 with the spin held, and with vibrations by finite differences. Its entropy is harmonic, at 1 bar, with softer modes raised to 50 cm⁻¹.", "species": [{"species": "IrF3", "in_rev-vdW-DF2": {"spin": "triplet", "entropy_at_298_K_J_per_mol_K": 329, "wavenumbers_cm⁻¹_(imaginary_as_negative)": "77 181 190 647 679 680"}, "other_low_spins'_electronic_energies_over_it_kJ_per_mol": {"singlet": {"rev-vdW-DF2": 23.5, "optB88-vdW": 26.1, "RPBE": 30.4}}, "the_singlet_was_relaxed_as_a_closed_shell_and_its_energy_has_opposed_spins_in": ["r²SCAN+rVV10"]}]}, "notes_on_the_results": {"doubts": ["The DFT code warned of IrF3 in CCSD(T) (reference not lowest), so that method's value is less sure."]}, "run_times": ["search over shapes, conformers and spins, with the learned potential OrbMol-v2, 2 runs (3 to 4 atoms): 13 to 34 s each on 4 vCPUs (AMD EPYC).", "rev-vdW-DF2 relaxations and vibrations in plane waves, in the DFT code (4 atoms): 2,839 s on 8 vCPUs (AMD EPYC).", "single points in four functionals in plane waves, in the DFT code, 6 runs (1 to 4 atoms): 52 to 326 s each on 8 vCPUs (AMD EPYC, Intel Xeon).", "PBE0-D3(BJ) relaxations and vibrations, in the DFT code, 3 runs (1 to 4 atoms): 5 to 2,112 s each on 4 vCPUs (AMD EPYC).", "single points in four functionals, with PBE0's charges and bond orders, in the DFT code, 5 runs (1 to 4 atoms): 7 to 258 s each on 4 vCPUs (AMD EPYC).", "survey of the ways to fall apart, with the learned potential OrbMol-v2 (4 atoms): 18 s on 4 vCPUs (AMD EPYC).", "PBE0 single points without and with spin–orbit coupling, in the DFT code, 3 runs (2 to 4 atoms): 4 to 45 s each on 4 vCPUs (AMD EPYC).", "CCSD(T) in a triple-zeta basis, and MP2 in a quadruple-zeta one, in the DFT code, 3 runs (3 to 4 atoms): 91 to 255 s each on 8 vCPUs (AMD EPYC).", "CCSD(T) in a triple-zeta basis, and MP2 in a quadruple-zeta one, in the DFT code (1 atoms): 4 s on 4 vCPUs (AMD EPYC)."]}